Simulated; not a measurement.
{"formula": "Nb3B2", "space_group": "P4/mbm", "property": "dilute substitutional solute", "of": {"solute": "P"}, "method": {"name": "r²SCAN supercell, relaxed in a fixed cell and corrected for its strain", "program": "dft", "known_error": "In pure non-magnetic metals, plain r²SCAN missed 22 measured heats of solution by 0.13 eV on average and up to 0.5, 32 changes of volume by 0.6 Å³ and up to 3.8, with transition metals' the worst, and 18 bindings with a vacancy by 0.07 eV and up to 0.2, and all three heats at saturation were 0.3 to 0.7 eV too high; no compound was checked."}, "notes": ["One atom of P took the place of one of B or Nb in a supercell of 60 atoms that repeats every 9.4 Å, and the atoms were relaxed in the fixed cell. Each of three unlike sites was calculated.", "No site between the atoms was calculated. Each relaxation kept its starting symmetry, so a lower form with less would have been missed. Zero-point motion and the entropy of vibrations are left out.", "An element's sites are numbered in the order in which the structure lists them."], "values": {"replaces": "B", "heat_of_solution_from_its_element_eV": -2.37, "chemical_potential_of_the_replaced_atom_for_that_heat_from_its_element_eV": -1.78, "heat_of_solution_at_saturation_eV": 0.8, "change_of_volume_Å3_per_solute_atom": 6.4}, "structure": {"cell": {"a": 6.206, "c": 3.296}, "sites": [["Nb", "2a", 0, 0, 0], ["Nb", "4h", 0.1784, 0.6784, 0.5], ["B", "4g", 0.3946, 0.8946, 0]], "relaxed_in": "r²SCAN", "starting_structure": "a calculated one from the Materials Project"}, "ground_state": {"method": "r²SCAN", "program": "dft", "energy_above_hull_meV_per_atom": 0, "magnetic_order": "none"}, "notes_on_the_results": {"notes": ["Its heat of solution on B is −2.37 eV, counted from black P (space group Cmce; measured enthalpies usually start from red P or else from white P, which lies higher), so dissolving it gives off heat. That is for the growth of the host that favours the solute most, with a chemical potential, counted from the element at 0 K, of −1.78 eV for B, in equilibrium with elemental Nb. It would be 1.40 eV on Nb1 and 3.01 eV on Nb2, in the growth that favours each. So those differences aren't site preferences. In a growth in which the host is poorest in B, the P prefers the site of B to that of Nb1 by 3.93 eV. In a growth in which the host is poorest in Nb, the P prefers the site of B to that of Nb1 by 3.52 eV. At saturation the heat on B is 0.80 eV, with chemical potentials, counted from the elements at 0 K, of −2.93 eV for P and −1.54 eV for B, in equilibrium with solid NbB from the Materials Project and solid Nb₅B₂P from OQMD. That heat depends on how stable solid Nb₅B₂P really is, for which only a predicted structure was used. The higher that is, the less dissolves.", "Relaxing moves the nearest atom, B, by 0.14 Å outwards. By the cell's stress and the host's bulk modulus, each atom of P would swell the crystal by 6.4 Å³, or 50% of a mean atom's volume. For the fixed cell's strain, 0.03 eV has been taken off its energy there. No moment was put on the solute."]}, "run_times": {"this_property": ["Choice of a supercell: 2 s on 16 vCPUs (AMD EPYC).", "r²SCAN single point, 9 runs: from 25 s (10 atoms, 1,080 k-points) to 4.9 min (60 atoms, 180 k-points) on 16 vCPUs (AMD EPYC), summing to 16 min.", "r²SCAN relaxation in a fixed cell, 6 runs (60 atoms, 24 k-points): from 33 s (4 steps) to 82 s (9 steps) on 16 vCPUs (AMD EPYC), summing to 5.8 min.", "Together these used 5.8 vCPU-hours.", "Its runs, timed or not, include those on the perfect crystal, but not any shared ones behind its elements' energies and its competing phases."]}}